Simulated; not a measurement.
{"material": "amorphous TiO₂", "nominal_atomic_percent": {"O": 66.67, "Ti": 33.33}, "how_its_cells_were_made": "The learned potential PET-MAD-S 1.6 cooled 6 melts of about 99 atoms (starting temperature 2800 to 3200 K) at 62 to 70 K/ps, with its pressure corrected to DFT's, to 45% of their starting temperature, and then to 300 K in a few ps. VASP, in r²SCAN+rVV10 without spin, then relaxed each glass's atoms and volume at 0 K. Springs kept the hot anions from pairing. So fast a quench leaves more disorder than a real glass has, and the composition may really crystallise or unmix.", "cell": "Number 2 of 6. One cell's values scatter about the glass's.", "atoms_in_the_cell": {"O": 66, "Ti": 33}, "structure": {"method": "A learned potential's quench, last relaxed in r²SCAN+rVV10 by our DFT code.", "cubic_cell_side_angstrom": 10.271, "positions_angstrom": {"O": [[7.22, 5.17, 3.72], [3.49, 4.5, 2.9], [5.01, 9.86, 1.87], [7.57, 0.29, 9.89], [6.78, 3.81, 6.27], [3.52, 8.01, 6.71], [4.35, 7.8, 9.05], [0.1, 2.68, 9.72], [9.04, 6.98, 2.58], [9.55, 0.95, 1.02], [2.12, 6.01, 6.28], [8.74, 4.74, 7.38], [1.16, 7.74, 4.22], [9.64, 4.29, 2.72], [3.69, 7.42, 1.74], [0.99, 2.28, 2.61], [8.82, 9.7, 7.87], [1.4, 4.82, 8.29], [6.14, 8.24, 0.25], [0.61, 9.65, 2.5], [6.15, 7.34, 2.93], [1.58, 4.33, 1.12], [6.85, 7.17, 8.39], [9.54, 6.05, 5.22], [6.21, 9.42, 7.52], [3.48, 5.71, 9.73], [1.68, 7.68, 8.78], [1.43, 6.58, 2.01], [3.32, 8.81, 3.89], [2.59, 0.23, 5.79], [2.39, 9.22, 0.86], [2.64, 2.12, 8.03], [7.4, 6.21, 0.43], [6.79, 6.63, 6.01], [0.62, 9.03, 6.59], [6.57, 4.76, 9.04], [9.68, 5.31, 10.08], [8.88, 7.99, 9.7], [0.03, 1.28, 4.86], [3.77, 3.47, 0.57], [5.72, 1.89, 0.61], [5.19, 2.8, 8.56], [5.97, 3.34, 2.91], [1.25, 4.84, 4.19], [7.83, 1.16, 6.14], [0.36, 3.58, 6.4], [5.57, 8.7, 5.33], [8.02, 3.43, 0.99], [6.0, 0.26, 3.96], [7.91, 9.34, 2.02], [0.5, 10.1, 9.46], [9.98, 1.63, 7.53], [5.16, 5.52, 1.25], [8.78, 9.49, 4.59], [7.92, 1.62, 3.0], [4.25, 0.18, 9.54], [4.49, 5.83, 4.59], [8.78, 3.4, 4.84], [3.9, 3.83, 6.34], [7.93, 2.45, 8.6], [2.37, 2.82, 4.81], [4.98, 1.41, 6.17], [3.93, 1.76, 2.87], [4.78, 5.94, 7.6], [2.39, 1.56, 0.59], [9.72, 6.84, 7.75]], "Ti": [[9.53, 0.05, 5.97], [1.05, 0.35, 0.93], [6.24, 0.21, 5.86], [9.17, 1.0, 9.33], [8.4, 6.07, 9.02], [6.81, 3.06, 9.88], [7.8, 5.34, 5.49], [0.17, 6.31, 3.5], [7.55, 7.55, 1.72], [0.32, 5.49, 6.77], [7.89, 3.44, 2.97], [3.22, 1.86, 6.18], [3.07, 5.59, 1.23], [2.27, 8.72, 5.6], [9.05, 0.08, 2.85], [1.04, 3.02, 8.16], [2.9, 6.57, 8.14], [2.11, 8.24, 2.49], [7.35, 9.01, 9.03], [0.45, 3.02, 4.23], [3.01, 4.79, 4.95], [10.08, 3.96, 0.86], [3.98, 2.0, 9.75], [5.5, 7.7, 6.93], [4.23, 9.02, 0.29], [5.41, 5.25, 3.07], [8.67, 2.85, 6.71], [0.06, 8.52, 8.44], [5.56, 6.41, 9.79], [5.15, 8.83, 3.46], [2.7, 2.85, 2.03], [5.62, 1.43, 2.48], [5.42, 4.19, 7.37]]}}, "density": {"method": "The volume that VASP's r²SCAN+rVV10 gave after the learned potential's quench.", "known_error": "It was 4% from the measured density (root mean square) in 45 oxide glasses and dense films.", "g_per_cm3": 4.04}, "thermal_conductivity": {"method": "Calculated by the harmonic theory of Allen and Feldman, in r²SCAN+rVV10 without spin, by our plane-wave PAW DFT code. That relaxed the cell's atoms again at its volume, to 0.003 eV/Å, and found its force constants by perturbation theory, at 500 eV and Γ. They were interpolated to 4×4×4 wavevectors, with the long-ranged forces of the Born charges. A mode's diffusivity sums its couplings to the others by the heat flux, and we gave that sum's delta function a Gaussian's standard deviation of 1.3 meV, which is four spacings of the lower half of the modes. The modes have Bose–Einstein statistics, and the structure is frozen at every temperature. Anharmonicity, the long free paths of sound waves, any electrons' heat and a film's interfaces are left out.", "known_error": "It usually reads low, and it failed its check on films. For about 55 bulk oxide glasses at room temperature, it gave a median 0.8 of the measured value, and 0.65 to 1.1 for eight in ten. About a quarter of those were measured as diffusivities, which we multiplied by our own heat capacities. For 19 oxide and nitride films the median was 0.8 too, but that range was 0.5 to 1.6, and it predicted the changes between one laboratory's films no better than assuming none. In–Zn and In–Ga–Zn oxides read 0.45 to 0.75, and no oxide of Hf or Zr could be checked. Other temperatures are nearly unchecked, and the cold values can be much lower still, as Si₃N₄'s was at 100 K.", "at_300_k_w_per_m_k": 1.31, "along_x_y_and_z_at_300_k_w_per_m_k": [1.36, 1.31, 1.26], "by_temperature_w_per_m_k": {"100 K": 0.557, "150 K": 0.842, "200 K": 1.05, "250 K": 1.2, "300 K": 1.31, "400 K": 1.44, "500 K": 1.52, "600 K": 1.56}}, "dielectric_response": {"method": "Perturbation theory in r²SCAN+rVV10 by our DFT code, on a shifted 2×2×2 mesh, with the ions' part from the harmonic modes at Γ. One soft mode can dominate that part in a cell.", "known_error": "These weren't themselves checked against measurements. In 356 oxide cells both constants were a median 2% above those of a method in VASP, whose static constant erred by about 25% against measured oxides. That one was 1.6 to 1.8 times too high for five of nine films with much La or Zr, and only 0.4 to 0.6 of the four highest measured constants, those of Nb₂O₅, SrTa₂O₆, LaLuO₃ and a bismuth borate.", "electronic_dielectric_constant": 5.96, "static_dielectric_constant": 31.6, "mean_born_charges_e": {"O": -2.7, "Ti": 5.41}}, "run_times": ["r²SCAN+rVV10 relaxation, perturbation theory with a field and Allen–Feldman sums in our DFT code (99 atoms): 461 s on 16 vCPUs (AMD EPYC)."]}